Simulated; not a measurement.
{"formula": "VNi2Ru", "space_group": "I-4m2", "property": "plasma frequency and Fermi velocity", "method": {"name": "r²SCAN", "program": "The DFT code and BoltzTraP2 26.3.1", "known_error": "In our tests on 28 metals, its plasma frequencies missed the measured ones by 13% in the median and were mostly too high, most of all in the magnets Fe and FeSn, at 1.7 and 2.6 times the measured."}, "notes": ["BoltzTraP2 interpolated the bands from 905 irreducible k-points. The sums over the Fermi surface are at 300 K, without spin–orbit coupling. The plasma frequency is Drude's, unscreened. All electrons are taken to have one mean free path λ, which isn't calculated. Correlations that make electrons heavier are left out.", "These are the figures of the magnetic order that is given, and can change much with that order."], "caution": "The crystal's structure or ground state is in some doubt; see the notes after the results.", "values": {"plasma_frequency_eV": 4.33, "rms_fermi_velocity_1e5_m_per_s": 2.97, "resistivity_times_mean_free_path_1e-16_ohm_m2": 8.79, "spin_polarisation_of_current_percent": -10}, "structure": {"cell": {"a": 3.674, "c": 7.049}, "sites": [["V", "2a", 0, 0, 0], ["Ni", "2b", 0, 0, 0.5], ["Ni", "2c", 0, 0.5, 0.25], ["Ru", "2d", 0, 0.5, 0.75]], "relaxed_in": "r²SCAN", "starting_structure": "a calculated one from the Alexandria database"}, "ground_state": {"method": "r²SCAN", "program": "dft", "energy_above_hull_meV_per_atom": 77, "magnetic_order": "ferrimagnetic"}, "notes_on_the_results": {"notes": ["The resistivity times λ is 9.15 × 10⁻¹⁶ Ω m² in the ab plane and 8.14 along c, with a harmonic mean of 8.79.", "The mean plasma frequency is 2.91 eV for the majority spin and 3.21 eV for the minority spin, which add in squares. In these sums the two spins have 0.23 and 0.74 states per eV and atom, with root-mean-square velocities of 4.14 and 2.51 × 10⁵ m/s. With one relaxation time, the current's spin polarisation is 10%, in favour of the minority spin.", "The remaining notes are on the crystal's structure and ground state.", "DFT often gives a metal weak moments that the real one lacks, so this one's may not be real."]}, "run_times": {"this_property": ["r²SCAN single point with band energies, 5 runs (4 atoms, 4,500 k-points, spin-polarised): from 17 s (bands at 153 k-points) to 30 s (bands at 905 k-points) on 16 vCPUs (Intel Xeon), summing to 2.0 min.", "BoltzTraP2, band interpolation and Boltzmann transport, 3 runs (4 atoms, 10 bands): from 8 s (380 irreducible k-points) to 11 s (905 irreducible k-points) on 4 vCPUs (AMD EPYC), summing to 28 s.", "Together these used 34 vCPU-minutes."]}}